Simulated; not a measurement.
{"formula": "CrMnRuGe", "space_group": "F-43m", "property": "plasma frequency and Fermi velocity", "method": {"name": "r²SCAN", "program": "The DFT code and BoltzTraP2 26.3.1", "known_error": "In our tests on 28 metals, its plasma frequencies missed the measured ones by 13% in the median and were mostly too high, most of all in the magnets Fe and FeSn, at 1.7 and 2.6 times the measured."}, "notes": ["BoltzTraP2 interpolated the bands from 145 irreducible k-points. The sums over the Fermi surface are at 300 K, without spin–orbit coupling. The plasma frequency is Drude's, unscreened. All electrons are taken to have one mean free path λ, which isn't calculated. Correlations that make electrons heavier are left out.", "These are the figures of the magnetic order that is given, and can change much with that order.", "The remaining notes are on the crystal's structure and ground state.", "r²SCAN can give a metal moments that are too large, or that the real one lacks, and can choose the wrong order."], "values": {"plasma_frequency_eV": 3.79, "rms_fermi_velocity_1e5_m_per_s": 4.0, "resistivity_times_mean_free_path_1e-16_ohm_m2": 14.4, "spin_polarisation_of_current_percent": 82}, "structure": {"cell": {"a": 5.999}, "sites": [["Cr", "4a", 0, 0, 0], ["Mn", "4c", 0.25, 0.25, 0.25], ["Ru", "4b", 0.5, 0.5, 0.5], ["Ge", "4d", 0.75, 0.75, 0.75]], "relaxed_in": "r²SCAN", "starting_structure": "a calculated one from the Open Quantum Materials Database"}, "ground_state": {"method": "r²SCAN", "program": "dft", "energy_above_hull_meV_per_atom": 0, "magnetic_order": "ferrimagnetic"}, "notes_on_the_results": {"notes": ["The mean plasma frequency is 3.62 eV for the majority spin and 1.13 eV for the minority spin, which add in squares. In these sums the two spins have 0.44 and 0.02 states per eV and atom, with root-mean-square velocities of 3.91 and 5.51 × 10⁵ m/s. With one relaxation time, the current's spin polarisation is 82%, in favour of the majority spin."]}, "run_times": {"this_property": ["r²SCAN single point with band energies, 3 runs (4 atoms, 16×16×16 k-mesh, spin-polarised): from 23 s (bands at 56 k-points) to 34 s (bands at 320 k-points) on 4 vCPUs (AMD EPYC), summing to 81 s.", "BoltzTraP2, band interpolation and Boltzmann transport, 2 runs (4 atoms, 6 bands): 7 s (56 irreducible k-points) and 7 s (145 irreducible k-points) on 4 vCPUs (AMD EPYC).", "Together these used 6.3 vCPU-minutes."]}}